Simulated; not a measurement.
{"material": "ScSb on ZnO(000-1)", "family": "contacts to zinc oxide and gallium oxide", "design": {"semiconductor": "ZnO", "face": "(000-1)", "contact": "ScSb"}, "name": "ScSb on ZnO(000-1)", "semiconductor": "ZnO", "semiconductor_face": "(000-1)", "contact": "ScSb", "contact_structure": "relaxed from COD 1527139", "contact_space_group": "Fm-3m", "spin": "none, so any magnetic order is left out", "terminating_element": null, "segregated_element": null, "method": "Periodic cells of alternating semiconductor and contact, each with two interfaces and its own orientation of the contact, which takes the strain. The learned potential PET-MAD chose each cell's endings and arrangement. Our DFT code then relaxed all but the semiconductor's middle in r²SCAN (PAW, 480 eV). A barrier joins r²SCAN's Fermi level to the bulk's HSE06 band edges through the electrostatic potential in that middle, with spin–orbit coupling in the valence edge. It is the named face's, and the interface energy is the mean of that face's and the opposite one's. The interface energy is against the bulk semiconductor and the strained contact, whose strain energy is the learned potential's, at the chemical potentials given, which are in the middle of any range that is left free, and against the pure element for any added atoms. That with no reservoir has each cell at the potentials that favour it least, of those that the two crystals allow. A relaxation has settled once its forces are under 0.12 eV/Å and the next step promises under 0.03 eV, or once they are under 0.35 eV/Å and two steps have gained under 0.03 eV.", "check_against_measurements": {"summary": "This method failed its comparison with measurements on such contacts. Against published electron barriers of 28 contacts on ZnO and β-Ga₂O₃, it was 0.57 eV off (root mean square), and 0.28 eV too low on average. The difference between two contacts was 0.75 eV off, which is worse than the 0.25 eV of predicting none, as it makes barriers vary with the metal far more than measured ones do. Compounds and interface energies are unchecked. That comparison came before the search was made to favour stoichiometric faces, and a rerun of most of its cases was still worse than predicting none. The calculated gaps of ZnO and β-Ga₂O₃ are only 2.50 and 4.19 eV, against a measured 3.35 (as quoted in Allen's thesis, University of Canterbury, 2008) and 4.88 (as quoted by Mock et al., Physical Review B 96, 245205, 2017), so hole barriers are probably too low. So these values are this method's, and aren't known to be a real contact's.", "properties": {}}, "notes": ["on this polar face the barrier is rough, as the potential's slope in the semiconductor's middle is followed in a straight line to the face", "every interface is clean and at 0 K; the search lets the outer 3 to 4 Å of each crystal mix, which for a reactive metal can take up most or all of the contact, as that may be only 11 Å thick", "the search is short and can miss the lowest arrangement, and the barriers have no image lowering or band bending", "the k-mesh is shifted to leave out the zone's centre, so states at a band's very edge aren't sampled; a negative barrier means that the Fermi level lies in the band, and its size is rough", "VASP supplied the band edges' small steps from the k-mesh to the true extrema, and the spin–orbit shift", "in choosing the cells, any more or less O than a stoichiometric face has was priced at whichever end of the semiconductor's range of chemical potentials favours it least", "the search could add or remove outer atoms, so the element that meets the contact needn't be the one that usually ends this face"], "caution": "Some of these results are doubtful; see the notes after them.", "electron_barrier_eV": -0.04, "hole_barrier_eV": 2.54, "hse06_band_gap_eV": 2.5, "interface_energy_J_per_m2": -3.31, "interface_energy_with_no_reservoir_J_per_m2": -0.65, "values_are": "means over the cells", "cells_without_a_result": 0, "barrier_standard_error_eV": 0.27, "barrier_standard_error_is": "from the 0.27 eV by which such a contact's cells usually scatter", "chemical_potentials_against_the_elements_eV": {"Zn": -1.64, "O": -1.64, "Sc": -1.14, "Sb": -1.14}, "cells": [{"contact_face": "(111)", "contact_strains_percent": [3.0, 3.0], "area_angstrom2": 63.6, "formula": "O63Sb16Sc23Zn55", "electron_barrier_eV": -0.04, "hole_barrier_eV": 2.54, "interface_energy_J_per_m2": -3.31, "rough_electron_barrier_at_the_opposite_face_eV": -0.58, "depth_of_the_deepest_atom_whose_bonding_differs_from_the_bulks_angstrom": 5.2, "k_mesh": [4, 4, 1], "largest_force_eV_per_angstrom": 0.075, "relaxation_settled": true, "thickest_mixed_layer_angstrom": 1.1, "contact_atoms": 39, "contact_atoms_over_3.6_angstrom_from_the_semiconductors": 23, "structure_from_the_learned_potential": {"lattice_angstrom": [[6.478, 5.61, 0.0], [-8.097, 2.805, 0.0], [0.517, -2.059, 37.626]], "species": ["Sb", "Sb", "Sb", "Sb", "Sc", "Sc", "Sc", "Sc", "O", "O", "O", "O", "O", "O", "O", "Sc", "Sc", "Zn", "Zn", "Zn", "O", "O", "O", "O", "O", "O", "O", "Zn", "Zn", "Zn", "Zn", "Zn", "Zn", "Zn", "Zn", "Zn", "Zn", "Zn", "O", "O", "O", "O", "O", "O", "O", "Zn", "Zn", "Zn", "Zn", "Zn", "Zn", "Zn", "O", "O", "O", "O", "O", "O", "O", "Zn", "Zn", "Zn", "Zn", "Zn", "Zn", "Zn", "O", "O", "O", "O", "O", "O", "O", "Zn", "Zn", "Zn", "Zn", "Zn", "Zn", "Zn", "O", "O", "O", "O", "O", "O", "O", "Zn", "Zn", "Zn", "Zn", "Zn", "Zn", "Zn", "O", "O", "O", "O", "O", "O", "O", "Zn", "Zn", "Zn", "Zn", "Zn", "Zn", "Zn", "O", "O", "O", "O", "O", "O", "O", "Zn", "Zn", "Zn", "Zn", "Zn", "Zn", "Sc", "O", "O", "O", "O", "O", "O", "O", "Sc", "Sc", "Sc", "Sc", "Sb", "Sb", "Sb", "Sb", "Sc", "Sc", "Sc", "Sc", "Sb", "Sb", "Sb", "Sb", "Sc", "Sc", "Sc", "Sc", "Sb", "Sb", "Sb", "Sb", "Sc", "Sc", "Sc", "Sc"], "cartesian_positions_angstrom": [[-6.616, 3.852, -13.53], [-2.546, 2.47, -13.334], [0.736, 5.271, -13.385], [-3.387, 6.701, -13.36], [-1.299, 4.485, -11.477], [2.995, 5.841, -11.454], [0.093, 7.692, -11.199], [1.397, 2.664, -11.113], [1.74, 7.028, -10.195], [-1.289, 6.386, -10.714], [2.742, 4.016, -10.448], [-3.019, 4.306, -10.316], [-0.194, 3.444, -10.244], [-6.504, 3.767, -10.137], [-2.135, 0.924, -10.146], [-3.306, 6.274, -10.461], [-3.111, 2.516, -9.464], [-0.181, 3.695, -8.293], [-6.474, 3.776, -8.195], [-1.555, 0.478, -8.288], [-1.832, 2.761, -7.726], [-4.709, 2.943, -7.691], [-3.352, 6.866, -8.638], [1.504, 2.861, -7.594], [-0.08, 5.546, -7.56], [-1.494, 8.398, -7.433], [3.029, 5.835, -7.543], [1.36, 6.622, -8.185], [2.832, 4.033, -8.314], [-1.843, 6.363, -7.55], [-3.232, 4.263, -7.319], [-4.865, 2.788, -5.54], [-3.234, 5.68, -5.455], [-1.617, 2.75, -5.604], [0.009, 5.558, -5.506], [0.035, 0.068, -5.466], [1.634, 2.834, -5.584], [3.212, 5.648, -5.582], [-6.42, 3.786, -4.935], [3.228, 3.785, -4.929], [-3.229, 3.692, -4.91], [-1.574, 6.584, -4.897], [-1.635, 0.927, -4.937], [-0.026, 3.694, -4.959], [1.584, 6.554, -4.937], [-6.478, 3.74, -2.929], [3.239, 3.74, -2.929], [-3.239, 3.74, -2.929], [-1.619, 6.545, -2.929], [-1.619, 0.935, -2.929], [0.0, 3.74, -2.929], [1.619, 6.545, -2.929], [-4.858, 2.805, -2.296], [-3.239, 5.61, -2.296], [-1.619, 2.805, -2.296], [0.0, 5.61, -2.296], [0.0, 0.0, -2.296], [1.619, 2.805, -2.296], [3.239, 5.61, -2.296], [-4.858, 2.805, -0.316], [-3.239, 5.61, -0.316], [-1.619, 2.805, -0.316], [0.0, 5.61, -0.316], [0.0, 0.0, -0.316], [1.619, 2.805, -0.316], [3.239, 5.61, -0.316], [-6.478, 3.74, 0.316], [3.239, 3.74, 0.316], [-3.239, 3.74, 0.316], [-1.619, 6.545, 0.316], [-1.619, 0.935, 0.316], [0.0, 3.74, 0.316], [1.619, 6.545, 0.316], [-6.478, 3.74, 2.296], [3.239, 3.74, 2.296], [-3.239, 3.74, 2.296], [-1.619, 6.545, 2.296], [-1.619, 0.935, 2.296], [0.0, 3.74, 2.296], [1.619, 6.545, 2.296], [-4.858, 2.805, 2.929], [-3.239, 5.61, 2.929], [-1.619, 2.805, 2.929], [0.0, 5.61, 2.929], [0.0, 0.0, 2.929], [1.619, 2.805, 2.929], [3.239, 5.61, 2.929], [-4.857, 2.79, 4.901], [-3.229, 5.621, 4.905], [-1.638, 2.789, 4.899], [-0.001, 5.615, 4.894], [-0.011, -0.007, 4.899], [1.614, 2.795, 4.892], [3.256, 5.611, 4.888], [-6.481, 3.728, 5.534], [3.227, 3.747, 5.527], [-3.248, 3.746, 5.529], [-1.606, 6.55, 5.572], [-1.618, 0.926, 5.593], [-0.012, 3.736, 5.502], [1.636, 6.524, 5.555], [-0.066, 3.754, 7.447], [3.201, 3.744, 7.473], [-6.492, 3.7, 7.484], [1.665, 6.449, 7.502], [-3.269, 3.793, 7.492], [-1.584, 0.949, 7.56], [-1.584, 6.548, 7.546], [-3.275, 5.694, 8.094], [-4.838, 2.749, 8.092], [1.569, 2.788, 8.074], [-1.65, 2.816, 8.13], [0.037, 5.566, 8.197], [0.003, 0.014, 8.265], [3.294, 5.576, 8.324], [-5.255, 2.32, 9.916], [1.318, 2.945, 9.952], [-1.979, 3.448, 9.986], [-3.18, 5.428, 10.112], [-1.108, 8.098, 10.187], [0.041, 5.743, 10.267], [3.65, 5.365, 10.328], [3.081, 3.346, 10.777], [-0.156, 3.882, 10.846], [-2.692, 7.363, 11.036], [1.967, 6.077, 11.041], [-2.124, 1.708, 11.13], [0.921, 1.415, 11.311], [-4.505, 3.292, 11.37], [-0.547, 2.416, 12.221], [-5.38, 4.781, 12.243], [-3.816, 1.77, 12.37], [-2.117, 6.975, 12.898], [-2.821, 4.498, 14.086], [0.363, 7.433, 14.239], [4.462, 6.039, 14.337], [1.231, 3.323, 14.343], [3.653, 3.601, 15.891], [-0.437, 5.096, 15.908], [0.451, 0.923, 15.923], [-3.724, 2.296, 15.941], [-2.044, 6.962, 17.571], [2.022, 5.536, 17.571], [-5.261, 4.152, 17.635], [-1.252, 2.751, 17.566], [1.164, 3.231, 19.259], [-2.801, 4.63, 19.261], [4.447, 6.02, 19.252], [0.374, 7.384, 19.249], [3.614, 3.673, 20.877], [-0.408, 5.075, 20.949], [0.389, 0.886, 20.911], [-3.66, 2.282, 20.88], [-1.288, 2.72, 22.619], [-5.241, 4.14, 22.589], [2.092, 5.564, 22.609], [-2.106, 6.951, 22.581]]}, "structure_relaxed_in_r2scan": {"lattice_angstrom": [[6.478, 5.61, 0.0], [-8.097, 2.805, 0.0], [0.466, -2.069, 37.484]], "species": ["Sb", "Sb", "Sb", "Sb", "Sc", "Sc", "Sc", "Sc", "O", "O", "O", "O", "O", "O", "O", "Sc", "Sc", "Zn", "Zn", "Zn", "O", "O", "O", "O", "O", "O", "O", "Zn", "Zn", "Zn", "Zn", "Zn", "Zn", "Zn", "Zn", "Zn", "Zn", "Zn", "O", "O", "O", "O", "O", "O", "O", "Zn", "Zn", "Zn", "Zn", "Zn", "Zn", "Zn", "O", "O", "O", "O", "O", "O", "O", "Zn", "Zn", "Zn", "Zn", "Zn", "Zn", "Zn", "O", "O", "O", "O", "O", "O", "O", "Zn", "Zn", "Zn", "Zn", "Zn", "Zn", "Zn", "O", "O", "O", "O", "O", "O", "O", "Zn", "Zn", "Zn", "Zn", "Zn", "Zn", "Zn", "O", "O", "O", "O", "O", "O", "O", "Zn", "Zn", "Zn", "Zn", "Zn", "Zn", "Zn", "O", "O", "O", "O", "O", "O", "O", "Zn", "Zn", "Zn", "Zn", "Zn", "Zn", "Sc", "O", "O", "O", "O", "O", "O", "O", "Sc", "Sc", "Sc", "Sc", "Sb", "Sb", "Sb", "Sb", "Sc", "Sc", "Sc", "Sc", "Sb", "Sb", "Sb", "Sb", "Sc", "Sc", "Sc", "Sc", "Sb", "Sb", "Sb", "Sb", "Sc", "Sc", "Sc", "Sc"], "cartesian_positions_angstrom": [[-6.573, 3.864, -13.478], [-2.503, 2.485, -13.187], [0.764, 5.271, -13.332], [-3.356, 6.654, -13.301], [-1.348, 4.798, -11.474], [2.959, 5.758, -11.454], [0.277, 7.82, -11.124], [1.304, 2.719, -11.117], [2.016, 7.177, -10.213], [-1.192, 6.602, -10.574], [2.667, 4.01, -10.365], [-2.945, 4.502, -10.23], [-0.445, 3.374, -10.3], [-6.501, 3.87, -10.102], [-1.963, 0.503, -10.19], [-3.24, 6.587, -10.311], [-2.478, 2.519, -9.98], [-0.22, 3.755, -8.292], [-6.532, 3.798, -8.17], [-1.657, 0.465, -8.165], [-1.846, 2.643, -7.916], [-4.856, 3.003, -7.513], [-3.433, 6.715, -8.396], [1.395, 2.873, -7.562], [0.034, 5.613, -7.634], [-1.541, 8.395, -7.421], [2.991, 5.778, -7.467], [1.537, 6.785, -8.249], [2.74, 4.012, -8.275], [-1.73, 6.39, -7.594], [-3.244, 4.148, -7.566], [-4.904, 2.787, -5.524], [-3.215, 5.551, -5.559], [-1.654, 2.768, -5.609], [0.017, 5.563, -5.569], [0.01, 0.038, -5.455], [1.619, 2.825, -5.57], [3.193, 5.607, -5.527], [-6.472, 3.785, -4.897], [3.263, 3.72, -4.936], [-3.248, 3.641, -4.875], [-1.599, 6.544, -4.914], [-1.65, 0.936, -4.936], [-0.048, 3.701, -4.961], [1.568, 6.535, -4.901], [-6.478, 3.74, -2.929], [3.239, 3.74, -2.929], [-3.239, 3.74, -2.929], [-1.619, 6.545, -2.929], [-1.619, 0.935, -2.929], [0.0, 3.74, -2.929], [1.619, 6.545, -2.929], [-4.858, 2.805, -2.296], [-3.239, 5.61, -2.296], [-1.619, 2.805, -2.296], [0.0, 5.61, -2.296], [0.0, 0.0, -2.296], [1.619, 2.805, -2.296], [3.239, 5.61, -2.296], [-4.858, 2.805, -0.316], [-3.239, 5.61, -0.316], [-1.619, 2.805, -0.316], [0.0, 5.61, -0.316], [0.0, 0.0, -0.316], [1.619, 2.805, -0.316], [3.239, 5.61, -0.316], [-6.478, 3.74, 0.316], [3.239, 3.74, 0.316], [-3.239, 3.74, 0.316], [-1.619, 6.545, 0.316], [-1.619, 0.935, 0.316], [0.0, 3.74, 0.316], [1.619, 6.545, 0.316], [-6.478, 3.74, 2.296], [3.239, 3.74, 2.296], [-3.239, 3.74, 2.296], [-1.619, 6.545, 2.296], [-1.619, 0.935, 2.296], [0.0, 3.74, 2.296], [1.619, 6.545, 2.296], [-4.858, 2.805, 2.929], [-3.239, 5.61, 2.929], [-1.619, 2.805, 2.929], [0.0, 5.61, 2.929], [0.0, 0.0, 2.929], [1.619, 2.805, 2.929], [3.239, 5.61, 2.929], [-4.848, 2.799, 4.91], [-3.223, 5.624, 4.918], [-1.639, 2.794, 4.909], [0.005, 5.616, 4.901], [-0.001, -0.005, 4.905], [1.615, 2.794, 4.898], [3.263, 5.611, 4.889], [-6.474, 3.729, 5.538], [3.227, 3.748, 5.52], [-3.244, 3.751, 5.543], [-1.598, 6.552, 5.568], [-1.613, 0.925, 5.58], [-0.008, 3.735, 5.495], [1.644, 6.528, 5.539], [-0.056, 3.747, 7.453], [3.208, 3.748, 7.478], [-6.475, 3.697, 7.502], [1.68, 6.462, 7.494], [-3.248, 3.806, 7.526], [-1.572, 0.944, 7.558], [-1.561, 6.554, 7.561], [-3.26, 5.712, 8.075], [-4.825, 2.749, 8.095], [1.582, 2.788, 8.079], [-1.635, 2.807, 8.121], [0.064, 5.566, 8.161], [0.017, 0.019, 8.258], [3.306, 5.581, 8.316], [-5.227, 2.279, 9.93], [1.318, 2.948, 9.961], [-2.001, 3.45, 9.988], [-3.179, 5.471, 10.114], [-1.1, 8.092, 10.2], [-0.006, 5.748, 10.249], [3.631, 5.385, 10.326], [3.08, 3.363, 10.772], [-0.167, 3.888, 10.823], [-2.708, 7.4, 11.044], [1.932, 6.107, 11.003], [-2.156, 1.727, 11.136], [0.905, 1.432, 11.302], [-4.556, 3.288, 11.399], [-0.561, 2.437, 12.211], [-5.392, 4.796, 12.252], [-3.841, 1.777, 12.382], [-2.097, 6.948, 12.877], [-2.834, 4.48, 14.103], [0.359, 7.427, 14.284], [4.468, 6.023, 14.327], [1.208, 3.288, 14.382], [3.649, 3.612, 15.896], [-0.443, 5.07, 15.902], [0.432, 0.897, 15.922], [-3.694, 2.269, 15.937], [-2.048, 6.942, 17.59], [2.01, 5.52, 17.565], [-5.269, 4.135, 17.606], [-1.248, 2.738, 17.574], [1.17, 3.204, 19.249], [-2.834, 4.606, 19.235], [4.431, 6.0, 19.224], [0.372, 7.387, 19.233], [3.613, 3.672, 20.853], [-0.422, 5.069, 20.901], [0.371, 0.86, 20.881], [-3.667, 2.258, 20.85], [-1.295, 2.721, 22.546], [-5.256, 4.123, 22.525], [2.061, 5.562, 22.57], [-2.116, 6.934, 22.595]]}}], "notes_on_the_results": {"notes": ["in cell 1 one or more of the contact's atoms have at least four O neighbours, as in their oxide, which the mixed layer's thickness can miss; the barrier is that of this reacted interface", "in cell 1 the two interfaces together hold much more O than the semiconductor's formula gives, as the search could add and remove atoms; a real contact with less O to draw on could have another barrier", "at electron barriers under 0.37 eV the Fermi level is inside r²SCAN's own conduction band, whose electrons may hold the barrier up", "a negative interface energy may mean that the two crystals gain by reacting, or may come from where a free chemical potential was put in its range. The barrier is that of the arrangements found, and another search could give a different one", "the search could add or remove atoms at the chemical potentials given, as if from a reservoir, and the interface energy includes what that gained; had the two crystals been their only source, with pure elements left over, the same cells would give −0.65 J/m², or less if those elements reacted in turn"]}, "run_times": ["structure search with the learned potential PET-MAD (157 atoms): 648 s on 16 vCPUs (AMD EPYC).", "r²SCAN relaxation in our DFT code (157 atoms): 180 s on 16 vCPUs (AMD EPYC).", "r²SCAN single point in our DFT code (157 atoms): 1,146 s on 16 vCPUs (Intel Xeon)."]}